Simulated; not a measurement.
{"formula": "C8H5N5", "space_group": "P-1", "property": "band gap under pressure", "method": {"name": "r²SCAN+rVV10, from cells of slightly less and more volume with the shape and atoms relaxed, at 0 K", "program": "dft", "known_error": "In our tests of r²SCAN on nine mostly stiff crystals without moments, the gap's dE/d ln V was on average 1.0 eV from the measured one and its dE/dP 7 meV per GPa, though a soft crystal's error per GPa can be many times that."}, "notes": ["Its molecules, chains or layers are only weakly bound to one another, so the modulus, and any slope per GPa, is rough.", "The remaining notes are on the crystal's structure and ground state.", "In a crystal of molecules, the gap in r²SCAN+rVV10 was typically 35 to 45% narrower than by G₀W₀ in our tests."], "caution": "Some of these results are doubtful; see the notes after them.", "structure": {"cell": {"a": 6.444, "b": 6.449, "c": 10.089, "alpha": 79.81, "beta": 83.67, "gamma": 75.56}, "sites": [["C", "2i", 0.016, 0.1632, 0.1388], ["C", "2i", 0.0335, 0.7194, 0.7382], ["C", "2i", 0.1088, 0.7161, 0.9731], ["C", "2i", 0.207, 0.6204, 0.3767], ["C", "2i", 0.3597, 0.8298, 0.6146], ["C", "2i", 0.3727, 0.2952, 0.7832], ["C", "2i", 0.4101, 0.489, 0.7086], ["C", "2i", 0.403, 0.468, 0.3606], ["H", "2i", 0.0071, 0.4374, 0.2367], ["H", "2i", 0.0186, 0.9971, 0.8357], ["H", "2i", 0.061, 0.184, 0.3441], ["H", "2i", 0.1869, 0.1422, 0.1068], ["H", "2i", 0.2766, 0.9964, 0.5848], ["N", "2i", 0.0479, 0.7478, 0.3916], ["N", "2i", 0.2111, 0.6173, 0.0602], ["N", "2i", 0.2597, 0.6823, 0.6902], ["N", "2i", 0.3481, 0.1319, 0.8436], ["N", "2i", 0.4369, 0.2554, 0.4181]], "relaxed_in": "r²SCAN+rVV10", "starting_structure": "a measured one from the Crystallography Open Database"}, "values": {"gap_slope_with_pressure_meV_per_GPa": -58.0, "gap_slope_with_log_volume_eV": 0.74, "least_direct_gap_slope_with_log_volume_eV": 0.66, "hydrostatic_bulk_modulus_GPa": 12.7}, "ground_state": {"method": "r²SCAN+rVV10", "program": "dft", "energy_above_hull_meV_per_atom": 326, "band_gap_eV": 3.55, "magnetic_order": "none"}, "notes_on_the_results": {"notes": ["With 2% less and more volume (steps of 0.02 in ln V), and the shape and atoms relaxed, the pressure changes by +0.27 and −0.23 GPa, which is a bulk modulus of 12.7 GPa. Each 1% of volume changes a by 0.37%, b by 0.38% and c by 0.35%, and the angles too.", "The r²SCAN+rVV10 gap changes by −16 meV when squeezed and by +13 meV when stretched, so dE/d ln V is 0.74 eV and dE/dP is −58.0 meV per GPa.", "The least direct gap changes by −13 meV when squeezed and by +13 meV when stretched, so its dE/d ln V is 0.66 eV and its dE/dP is −52.2 meV per GPa.", "A slope of under 1 eV in the volume is within the method's error, so even its sign is unsure.", "The remaining notes are on the crystal's structure and ground state.", "Its volume ends 7% smaller than in the measured structure from which it began. The calculation leaves out thermal and zero-point expansion."]}, "run_times": {"this_property": ["r²SCAN+rVV10 relaxation in a fixed cell, 11 runs (36 atoms, 108 k-points): from 11 s (1 step) to 41 s (8 steps) on 16 vCPUs (AMD EPYC), summing to 5.0 min.", "r²SCAN+rVV10 single point with band energies, 3 runs (36 atoms, 24 k-points): from 11 s (bands at 64 k-points) to 17 s (bands at 79 k-points) on 16 vCPUs (Intel Xeon), summing to 43 s.", "Together these used 91 vCPU-minutes."]}}